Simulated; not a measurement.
{"formula": "La3Au4Si4", "space_group": "Immm", "property": "plasma frequency and Fermi velocity", "method": {"name": "r²SCAN", "program": "The DFT code and BoltzTraP2 26.3.1", "known_error": "In our tests on 28 metals, its plasma frequencies missed the measured ones by 13% in the median and were mostly too high, most of all in the magnets Fe and FeSn, at 1.7 and 2.6 times the measured."}, "notes": ["BoltzTraP2 interpolated the bands from 1056 irreducible k-points. The sums over the Fermi surface are at 300 K, without spin–orbit coupling. The plasma frequency is Drude's, unscreened. All electrons are taken to have one mean free path λ, which isn't calculated. Correlations that make electrons heavier are left out."], "structure": {"cell": {"a": 4.329, "b": 4.364, "c": 25.173}, "sites": [["La", "2a", 0, 0, 0], ["La", "4j", 0.5, 0, 0.1489], ["Au", "4i", 0, 0, 0.2501], ["Au", "4j", 0.5, 0, 0.4046], ["Si", "4i", 0, 0, 0.4524], ["Si", "4j", 0.5, 0, 0.3066]], "relaxed_in": "r²SCAN", "starting_structure": "a calculated one, made by putting other elements into a structure from the Materials Project or the Crystallography Open Database and relaxing it with the learned potential PET-OMat"}, "values": {"plasma_frequency_eV": 2.94, "rms_fermi_velocity_1e5_m_per_s": 4.43, "resistivity_times_mean_free_path_1e-16_ohm_m2": 27.7, "lowest_plasma_frequency_eV": 1.88, "highest_plasma_frequency_eV": 3.42, "resistivity_times_mean_free_path_along_best_axis_1e-16_ohm_m2": 21.7, "resistivity_times_mean_free_path_along_worst_axis_1e-16_ohm_m2": 61.7}, "ground_state": {"method": "r²SCAN", "program": "dft", "energy_above_hull_meV_per_atom": 0, "magnetic_order": "none"}, "notes_on_the_results": {"notes": ["The plasma frequency is 3.42 eV along a, 3.26 along b and 1.88 along c, with a root mean square of 2.94. On their own k-mesh, these sums have 0.36 states per eV and atom at the Fermi level.", "The resistivity times λ is 21.7 × 10⁻¹⁶ Ω m² along a, 21.8 along b and 61.7 along c, with a harmonic mean of 27.7."]}, "run_times": {"this_property": ["r²SCAN single point with band energies, 7 runs (11 atoms, 200 k-points): from 12 s (bands at 75 k-points) to 42 s (bands at 1,056 k-points) on 16 vCPUs (AMD EPYC), summing to 2.5 min.", "BoltzTraP2, band interpolation and Boltzmann transport, 4 runs (11 atoms, 6 bands): from 4 s (75 irreducible k-points) to 8 s (1,056 irreducible k-points) on 4 vCPUs (Intel Xeon), summing to 22 s.", "Together these used 42 vCPU-minutes."]}}